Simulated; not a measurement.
{"series": "Ions by the loss of X from CuX, in the gas", "what_changes": "the ligand X", "about": "These values are gathered from the members' own records, and the series may have further members that aren't given here. A pair of members is compared in the methods that have both. The methods disagree on it if two put it in opposite orders, each by more than any stated margin, and it's otherwise too close to tell if one is within that margin. Signs are counted likewise. A percentage is null where the mean size is within the margin. Agreement between methods doesn't show that they're right.", "quantities": [{"quantity": "the threshold at 0 K of dissociative attachment, with the electron on what is lost, in eV", "methods_and_checks": ["A threshold is the least energy that an electron has to bring for the parts at rest, with no barrier or resonance calculated, and a negative one means that the step gives out energy. Single points in PySCF, in a triple-zeta basis with diffuse functions (quadruple zeta for CCSD(T)), on ωB97X-D3(BJ) structures, with a shared spin–orbit shift and, unless the value is vertical, zero-point energy. A member may never have been made. Each ion has the lowest form that any start reached. Other isomers weren't searched for, and may lie lower. Thresholds of attachment aren't checked against measurements."], "members": [{"member": "e⁻ + CuCp → Cu + Cp⁻ (X = Cp)", "ωB97M-V": 0.6, "PBE0-D3(BJ)": 0.41, "r²SCAN-D4": 0.53, "B2GP-PLYP-D3(BJ)": 0.53, "CCSD(T)": 0.82}, {"member": "e⁻ + Cu(allyl) → Cu + allyl⁻ (X = allyl, allyl)", "ωB97M-V": 1.31, "PBE0-D3(BJ)": 1.26, "r²SCAN-D4": 1.45, "B2GP-PLYP-D3(BJ)": 1.38, "CCSD(T)": 1.47}, {"member": "e⁻ + CuH → Cu + H⁻ (X = H)", "ωB97M-V": 2.0, "PBE0-D3(BJ)": 1.97, "r²SCAN-D4": 2.12, "B2GP-PLYP-D3(BJ)": 2.08, "CCSD(T)": 2.02}, {"member": "e⁻ + CuMe → Cu + CH3⁻ (X = Me)", "ωB97M-V": 2.39, "PBE0-D3(BJ)": 2.37, "r²SCAN-D4": 2.55, "B2GP-PLYP-D3(BJ)": 2.43, "CCSD(T)": 2.44}, {"member": "e⁻ + CuEt → Cu + C2H5⁻ (X = Et)", "ωB97M-V": 2.44, "PBE0-D3(BJ)": 2.44, "r²SCAN-D4": 2.65, "B2GP-PLYP-D3(BJ)": 2.53, "CCSD(T)": 2.54}, {"member": "e⁻ + CuF → Cu + F⁻ (X = F)", "ωB97M-V": 0.88, "PBE0-D3(BJ)": 0.71, "r²SCAN-D4": 0.9, "B2GP-PLYP-D3(BJ)": 0.77, "CCSD(T)": 0.91}, {"member": "e⁻ + CuCl → Cu + Cl⁻ (X = Cl)", "ωB97M-V": 0.21, "PBE0-D3(BJ)": 0.1, "r²SCAN-D4": 0.19, "B2GP-PLYP-D3(BJ)": 0.14, "CCSD(T)": 0.22}, {"member": "e⁻ + CuBr → Cu + Br⁻ (X = Br)", "ωB97M-V": 0.03, "PBE0-D3(BJ)": -0.06, "r²SCAN-D4": 0.01, "B2GP-PLYP-D3(BJ)": -0.02, "CCSD(T)": 0.02}, {"member": "e⁻ + CuI → Cu + I⁻ (X = I)", "ωB97M-V": -0.14, "PBE0-D3(BJ)": -0.22, "r²SCAN-D4": -0.16, "B2GP-PLYP-D3(BJ)": -0.16, "CCSD(T)": -0.15}, {"member": "e⁻ + Cu(NH2) → Cu + NH2⁻ (X = NH2, amido)", "ωB97M-V": 1.9, "PBE0-D3(BJ)": 1.85, "r²SCAN-D4": 2.04, "B2GP-PLYP-D3(BJ)": 1.89, "CCSD(T)": 1.93}, {"member": "e⁻ + Cu(NHMe) → Cu + NHMe⁻ (X = NHMe, methylamido)", "ωB97M-V": 1.77, "PBE0-D3(BJ)": 1.71, "r²SCAN-D4": 1.92, "B2GP-PLYP-D3(BJ)": 1.82, "CCSD(T)": 1.88}, {"member": "e⁻ + Cu(NMe2) → Cu + NMe2⁻ (X = NMe2, dimethylamido)", "ωB97M-V": 1.4, "PBE0-D3(BJ)": 1.3, "r²SCAN-D4": 1.5, "B2GP-PLYP-D3(BJ)": 1.46, "CCSD(T)": 1.59}, {"member": "e⁻ + Cu(NEtMe) → Cu + NEtMe⁻ (X = NEtMe, ethylmethylamido)", "ωB97M-V": 1.33, "PBE0-D3(BJ)": 1.24, "r²SCAN-D4": 1.44, "B2GP-PLYP-D3(BJ)": 1.39, "CCSD(T)": 1.54}, {"member": "e⁻ + Cu(NEt2) → Cu + NEt2⁻ (X = NEt2, diethylamido)", "ωB97M-V": 1.31, "PBE0-D3(BJ)": 1.22, "r²SCAN-D4": 1.4, "B2GP-PLYP-D3(BJ)": 1.36, "CCSD(T)": 1.51}, {"member": "e⁻ + Cu(OH) → Cu + OH⁻ (X = OH, hydroxo)", "ωB97M-V": 1.44, "PBE0-D3(BJ)": 1.34, "r²SCAN-D4": 1.54, "B2GP-PLYP-D3(BJ)": 1.38, "CCSD(T)": 1.47}, {"member": "e⁻ + Cu(OMe) → Cu + OCH3⁻ (X = OMe, methoxo)", "ωB97M-V": 1.0, "PBE0-D3(BJ)": 0.86, "r²SCAN-D4": 1.06, "B2GP-PLYP-D3(BJ)": 1.0, "CCSD(T)": 1.12}, {"member": "e⁻ + Cu(OEt) → Cu + OEt⁻ (X = OEt, ethoxo)", "ωB97M-V": 0.94, "PBE0-D3(BJ)": 0.8, "r²SCAN-D4": 0.99, "B2GP-PLYP-D3(BJ)": 0.93, "CCSD(T)": 1.07}, {"member": "e⁻ + Cu(OiPr) → Cu + OiPr⁻ (X = OiPr, isopropoxo)", "ωB97M-V": 0.91, "PBE0-D3(BJ)": 0.78, "r²SCAN-D4": 0.97, "B2GP-PLYP-D3(BJ)": 0.91, "CCSD(T)": 1.07}, {"member": "e⁻ + Cu(OtBu) → Cu + OtBu⁻ (X = OtBu, tert-butoxo)", "ωB97M-V": 0.87, "PBE0-D3(BJ)": 0.76, "r²SCAN-D4": 0.94, "B2GP-PLYP-D3(BJ)": 0.88, "CCSD(T)": 1.05}, {"member": "e⁻ + Cu(O2CH) → Cu + O2CH⁻ (X = O2CH, formato)", "ωB97M-V": 0.19, "PBE0-D3(BJ)": -0.01, "r²SCAN-D4": 0.11, "B2GP-PLYP-D3(BJ)": 0.09, "CCSD(T)": 0.28}, {"member": "e⁻ + Cu(OAc) → Cu + OAc⁻ (X = OAc, acetato)", "ωB97M-V": 0.34, "PBE0-D3(BJ)": 0.15, "r²SCAN-D4": 0.28, "B2GP-PLYP-D3(BJ)": 0.25, "CCSD(T)": 0.44}, {"member": "e⁻ + Cu(acac) → Cu + acac⁻ (X = acac, acetylacetonato)", "ωB97M-V": 0.7, "PBE0-D3(BJ)": 0.55, "r²SCAN-D4": 0.76, "B2GP-PLYP-D3(BJ)": 0.72}, {"member": "e⁻ + Cu(hfac) → Cu + hfac⁻ (X = hfac, hexafluoroacetylacetonato)", "ωB97M-V": -0.23, "PBE0-D3(BJ)": -0.38, "r²SCAN-D4": -0.2, "B2GP-PLYP-D3(BJ)": -0.23}, {"member": "e⁻ + Cu(thd) → Cu + thd⁻ (X = thd, 2,2,6,6-tetramethyl-3,5-heptanedionato)", "ωB97M-V": 0.65, "PBE0-D3(BJ)": 0.5, "r²SCAN-D4": 0.7, "B2GP-PLYP-D3(BJ)": 0.69}, {"member": "e⁻ + Cu(dmap) → Cu + dmap⁻ (X = dmap, 1-dimethylamino-2-propoxo)", "ωB97M-V": 1.32, "PBE0-D3(BJ)": 1.15, "r²SCAN-D4": 1.33, "B2GP-PLYP-D3(BJ)": 1.37}], "agreement": {"margin": 0.05, "all methods": {"on_each_member's_sign": {"agree": 23, "disagree": 0, "too_close_to_tell": 2}, "on_each_pair's_order": {"agree": 271, "disagree": 2, "too_close_to_tell": 27}}, "PBE0-D3(BJ) against ωB97M-V": {"on_each_member's_sign": {"agree": 23, "disagree": 0, "too_close_to_tell": 2}, "on_each_pair's_order": {"agree": 281, "disagree": 0, "too_close_to_tell": 19}, "mean_difference": -0.11, "mean_absolute_difference_as_percent_of_the_mean_size": 10.5, "mean_absolute_difference_in_changes_between_members_as_percent_of_their_mean_size": 7.6}, "r²SCAN-D4 against ωB97M-V": {"on_each_member's_sign": {"agree": 24, "disagree": 0, "too_close_to_tell": 1}, "on_each_pair's_order": {"agree": 282, "disagree": 0, "too_close_to_tell": 18}, "mean_difference": 0.0584, "mean_absolute_difference_as_percent_of_the_mean_size": 7.6, "mean_absolute_difference_in_changes_between_members_as_percent_of_their_mean_size": 10.3}, "B2GP-PLYP-D3(BJ) against ωB97M-V": {"on_each_member's_sign": {"agree": 24, "disagree": 0, "too_close_to_tell": 1}, "on_each_pair's_order": {"agree": 279, "disagree": 0, "too_close_to_tell": 21}, "mean_difference": 0.0012, "mean_absolute_difference_as_percent_of_the_mean_size": 4.6, "mean_absolute_difference_in_changes_between_members_as_percent_of_their_mean_size": 8.0}, "CCSD(T) against ωB97M-V": {"on_each_member's_sign": {"agree": 20, "disagree": 0, "too_close_to_tell": 1}, "on_each_pair's_order": {"agree": 192, "disagree": 1, "too_close_to_tell": 17}, "mean_difference": 0.101, "mean_absolute_difference_as_percent_of_the_mean_size": 9.2, "mean_absolute_difference_in_changes_between_members_as_percent_of_their_mean_size": 10.3}}}, {"quantity": "the threshold at 0 K of dissociative ionisation, in eV", "methods_and_checks": ["A threshold is the least energy that an electron has to bring for the parts at rest, with no barrier or resonance calculated, and a negative one means that the step gives out energy. Single points in PySCF, in a triple-zeta basis with diffuse functions (quadruple zeta for CCSD(T)), on ωB97X-D3(BJ) structures, with a shared spin–orbit shift and, unless the value is vertical, zero-point energy. A member may never have been made. Each ion has the lowest form that any start reached. Other isomers weren't searched for, and may lie lower. The check that follows covers only the members that are marked as within it. On 16 measured thresholds of dissociative ionisation (of halomethanes, three hydrides and three carbonyls), ωB97M-V is off by a mean of 0.25 eV (2.1%), which passes the limit of 3% that was set beforehand, as do its trends."], "members": [{"member": "e⁻ + CuCp → Cu⁺ + Cp + 2 e⁻ (X = Cp)", "ωB97M-V": 10.08, "PBE0-D3(BJ)": 10.13, "r²SCAN-D4": 10.49, "B2GP-PLYP-D3(BJ)": 10.19, "CCSD(T)": 10.37}, {"member": "e⁻ + Cu(allyl) → Cu⁺ + allyl + 2 e⁻ (X = allyl, allyl)", "ωB97M-V": 9.49, "PBE0-D3(BJ)": 9.66, "r²SCAN-D4": 10.07, "B2GP-PLYP-D3(BJ)": 9.67, "CCSD(T)": 9.69}, {"member": "e⁻ + CuH → Cu⁺ + H + 2 e⁻ (X = H)", "ωB97M-V": 10.46, "PBE0-D3(BJ)": 10.54, "r²SCAN-D4": 11.07, "B2GP-PLYP-D3(BJ)": 10.42, "CCSD(T)": 10.48}, {"member": "e⁻ + CuMe → Cu⁺ + CH3 + 2 e⁻ (X = Me)", "ωB97M-V": 10.14, "PBE0-D3(BJ)": 10.29, "r²SCAN-D4": 10.7, "B2GP-PLYP-D3(BJ)": 10.21, "CCSD(T)": 10.23}, {"member": "e⁻ + CuEt → Cu⁺ + C2H5 + 2 e⁻ (X = Et)", "ωB97M-V": 9.89, "PBE0-D3(BJ)": 10.04, "r²SCAN-D4": 10.48, "B2GP-PLYP-D3(BJ)": 10.02, "CCSD(T)": 10.06}, {"member": "e⁻ + CuF → Cu⁺ + F + 2 e⁻ (X = F)", "ωB97M-V": 11.91, "PBE0-D3(BJ)": 11.93, "r²SCAN-D4": 12.46, "B2GP-PLYP-D3(BJ)": 11.95, "CCSD(T)": 11.99}, {"member": "e⁻ + CuCl → Cu⁺ + Cl + 2 e⁻ (X = Cl)", "ωB97M-V": 11.49, "PBE0-D3(BJ)": 11.61, "r²SCAN-D4": 12.04, "B2GP-PLYP-D3(BJ)": 11.47, "CCSD(T)": 11.48}, {"member": "e⁻ + CuBr → Cu⁺ + Br + 2 e⁻ (X = Br)", "note": "The spin–orbit shift, which is only rough for a transition metal's ions, is 0.15 eV for this value.", "ωB97M-V": 10.96, "PBE0-D3(BJ)": 11.19, "r²SCAN-D4": 11.61, "B2GP-PLYP-D3(BJ)": 11.04, "CCSD(T)": 11.02}, {"member": "e⁻ + CuI → Cu⁺ + I + 2 e⁻ (X = I)", "note": "The spin–orbit shift, which is only rough for a transition metal's ions, is 0.28 eV for this value.", "ωB97M-V": 10.48, "PBE0-D3(BJ)": 10.74, "r²SCAN-D4": 11.12, "B2GP-PLYP-D3(BJ)": 10.59, "CCSD(T)": 10.53}, {"member": "e⁻ + Cu(NH2) → Cu⁺ + NH2 + 2 e⁻ (X = NH2, amido)", "ωB97M-V": 10.27, "PBE0-D3(BJ)": 10.38, "r²SCAN-D4": 10.85, "B2GP-PLYP-D3(BJ)": 10.37, "CCSD(T)": 10.39}, {"member": "e⁻ + Cu(NHMe) → Cu⁺ + NHMe + 2 e⁻ (X = NHMe, methylamido)", "ωB97M-V": 9.85, "PBE0-D3(BJ)": 9.97, "r²SCAN-D4": 10.45, "B2GP-PLYP-D3(BJ)": 10.01, "CCSD(T)": 10.06}, {"member": "e⁻ + Cu(NMe2) → Cu⁺ + NMe2 + 2 e⁻ (X = NMe2, dimethylamido)", "ωB97M-V": 9.56, "PBE0-D3(BJ)": 9.69, "r²SCAN-D4": 10.17, "B2GP-PLYP-D3(BJ)": 9.76, "CCSD(T)": 9.84}, {"member": "e⁻ + Cu(NEtMe) → Cu⁺ + NEtMe + 2 e⁻ (X = NEtMe, ethylmethylamido)", "ωB97M-V": 9.6, "PBE0-D3(BJ)": 9.73, "r²SCAN-D4": 10.21, "B2GP-PLYP-D3(BJ)": 9.79, "CCSD(T)": 9.9}, {"member": "e⁻ + Cu(NEt2) → Cu⁺ + NEt2 + 2 e⁻ (X = NEt2, diethylamido)", "ωB97M-V": 9.67, "PBE0-D3(BJ)": 9.79, "r²SCAN-D4": 10.28, "B2GP-PLYP-D3(BJ)": 9.86, "CCSD(T)": 9.99}, {"member": "e⁻ + Cu(OH) → Cu⁺ + OH + 2 e⁻ (X = OH, hydroxo)", "ωB97M-V": 10.84, "PBE0-D3(BJ)": 10.91, "r²SCAN-D4": 11.43, "B2GP-PLYP-D3(BJ)": 10.95, "CCSD(T)": 10.99}, {"member": "e⁻ + Cu(OMe) → Cu⁺ + OCH3 + 2 e⁻ (X = OMe, methoxo)", "ωB97M-V": 10.16, "PBE0-D3(BJ)": 10.22, "r²SCAN-D4": 10.73, "B2GP-PLYP-D3(BJ)": 10.33, "CCSD(T)": 10.4}, {"member": "e⁻ + Cu(OEt) → Cu⁺ + OEt + 2 e⁻ (X = OEt, ethoxo)", "note": "OEt keeps 1 imaginary mode, of up to 64i cm⁻¹, which pushing the atoms that way didn't remove.", "ωB97M-V": 10.18, "PBE0-D3(BJ)": 10.25, "r²SCAN-D4": 10.76, "B2GP-PLYP-D3(BJ)": 10.37, "CCSD(T)": 10.47}, {"member": "e⁻ + Cu(OiPr) → Cu⁺ + OiPr + 2 e⁻ (X = OiPr, isopropoxo)", "ωB97M-V": 10.33, "PBE0-D3(BJ)": 10.4, "r²SCAN-D4": 10.92, "B2GP-PLYP-D3(BJ)": 10.52, "CCSD(T)": 10.64}, {"member": "e⁻ + Cu(OtBu) → Cu⁺ + OtBu + 2 e⁻ (X = OtBu, tert-butoxo)", "ωB97M-V": 10.34, "PBE0-D3(BJ)": 10.41, "r²SCAN-D4": 10.93, "B2GP-PLYP-D3(BJ)": 10.54, "CCSD(T)": 10.68}, {"member": "e⁻ + Cu(O2CH) → Cu⁺ + O2CH + 2 e⁻ (X = O2CH, formato)", "ωB97M-V": 11.38, "PBE0-D3(BJ)": 11.32, "r²SCAN-D4": 11.59, "B2GP-PLYP-D3(BJ)": 11.53, "CCSD(T)": 11.6}, {"member": "e⁻ + Cu(OAc) → Cu⁺ + OAc + 2 e⁻ (X = OAc, acetato)", "ωB97M-V": 11.27, "PBE0-D3(BJ)": 11.16, "r²SCAN-D4": 11.42, "B2GP-PLYP-D3(BJ)": 11.24, "CCSD(T)": 11.43}, {"member": "e⁻ + Cu(acac) → Cu⁺ + acac + 2 e⁻ (X = acac, acetylacetonato)", "ωB97M-V": 11.11, "PBE0-D3(BJ)": 11.23, "r²SCAN-D4": 11.75, "B2GP-PLYP-D3(BJ)": 11.36}, {"member": "e⁻ + Cu(hfac) → Cu⁺ + hfac + 2 e⁻ (X = hfac, hexafluoroacetylacetonato)", "ωB97M-V": 11.47, "PBE0-D3(BJ)": 11.6, "r²SCAN-D4": 12.09, "B2GP-PLYP-D3(BJ)": 11.77}, {"member": "e⁻ + Cu(thd) → Cu⁺ + thd + 2 e⁻ (X = thd, 2,2,6,6-tetramethyl-3,5-heptanedionato)", "ωB97M-V": 11.16, "PBE0-D3(BJ)": 11.27, "r²SCAN-D4": 11.78, "B2GP-PLYP-D3(BJ)": 11.41}, {"member": "e⁻ + Cu(dmap) → Cu⁺ + dmap + 2 e⁻ (X = dmap, 1-dimethylamino-2-propoxo)", "ωB97M-V": 10.82, "PBE0-D3(BJ)": 10.77, "r²SCAN-D4": 11.17, "B2GP-PLYP-D3(BJ)": 11.09}], "agreement": {"margin": 0.05, "all methods": {"on_each_member's_sign": {"agree": 25, "disagree": 0}, "on_each_pair's_order": {"agree": 261, "disagree": 14, "too_close_to_tell": 25}}, "PBE0-D3(BJ) against ωB97M-V": {"on_each_member's_sign": {"agree": 25, "disagree": 0}, "on_each_pair's_order": {"agree": 281, "disagree": 2, "too_close_to_tell": 17}, "mean_difference": 0.0928, "mean_absolute_difference_as_percent_of_the_mean_size": 1.0, "mean_absolute_difference_in_changes_between_members_as_percent_of_their_mean_size": 11.2}, "r²SCAN-D4 against ωB97M-V": {"on_each_member's_sign": {"agree": 25, "disagree": 0}, "on_each_pair's_order": {"agree": 280, "disagree": 5, "too_close_to_tell": 15}, "mean_difference": 0.546, "mean_absolute_difference_as_percent_of_the_mean_size": 5.2, "mean_absolute_difference_in_changes_between_members_as_percent_of_their_mean_size": 14.3}, "B2GP-PLYP-D3(BJ) against ωB97M-V": {"on_each_member's_sign": {"agree": 25, "disagree": 0}, "on_each_pair's_order": {"agree": 278, "disagree": 5, "too_close_to_tell": 17}, "mean_difference": 0.142, "mean_absolute_difference_as_percent_of_the_mean_size": 1.4, "mean_absolute_difference_in_changes_between_members_as_percent_of_their_mean_size": 12.9}, "CCSD(T) against ωB97M-V": {"on_each_member's_sign": {"agree": 21, "disagree": 0}, "on_each_pair's_order": {"agree": 190, "disagree": 7, "too_close_to_tell": 13}, "mean_difference": 0.185, "mean_absolute_difference_as_percent_of_the_mean_size": 1.8, "mean_absolute_difference_in_changes_between_members_as_percent_of_their_mean_size": 16.3}}}, {"quantity": "the threshold at 0 K of dissociative attachment, with the electron on what remains, in eV", "methods_and_checks": ["A threshold is the least energy that an electron has to bring for the parts at rest, with no barrier or resonance calculated, and a negative one means that the step gives out energy. Single points in PySCF, in a triple-zeta basis with diffuse functions (quadruple zeta for CCSD(T)), on ωB97X-D3(BJ) structures, with a shared spin–orbit shift and, unless the value is vertical, zero-point energy. A member may never have been made. Each ion has the lowest form that any start reached. Other isomers weren't searched for, and may lie lower. Thresholds of attachment aren't checked against measurements."], "members": [{"member": "e⁻ + CuCp → Cu⁻ + Cp (X = Cp)", "ωB97M-V": 1.29, "PBE0-D3(BJ)": 1.05, "r²SCAN-D4": 0.97, "B2GP-PLYP-D3(BJ)": 1.3, "CCSD(T)": 1.4}, {"member": "e⁻ + Cu(allyl) → Cu⁻ + allyl (X = allyl, allyl)", "ωB97M-V": 0.7, "PBE0-D3(BJ)": 0.58, "r²SCAN-D4": 0.55, "B2GP-PLYP-D3(BJ)": 0.78, "CCSD(T)": 0.71}, {"member": "e⁻ + CuH → Cu⁻ + H (X = H)", "ωB97M-V": 1.67, "PBE0-D3(BJ)": 1.46, "r²SCAN-D4": 1.55, "B2GP-PLYP-D3(BJ)": 1.53, "CCSD(T)": 1.51}, {"member": "e⁻ + CuMe → Cu⁻ + CH3 (X = Me)", "ωB97M-V": 1.35, "PBE0-D3(BJ)": 1.21, "r²SCAN-D4": 1.18, "B2GP-PLYP-D3(BJ)": 1.32, "CCSD(T)": 1.25}, {"member": "e⁻ + CuEt → Cu⁻ + C2H5 (X = Et)", "ωB97M-V": 1.1, "PBE0-D3(BJ)": 0.96, "r²SCAN-D4": 0.97, "B2GP-PLYP-D3(BJ)": 1.13, "CCSD(T)": 1.09}, {"member": "e⁻ + CuF → Cu⁻ + F (X = F)", "ωB97M-V": 3.12, "PBE0-D3(BJ)": 2.85, "r²SCAN-D4": 2.95, "B2GP-PLYP-D3(BJ)": 3.06, "CCSD(T)": 3.02}, {"member": "e⁻ + CuCl → Cu⁻ + Cl (X = Cl)", "ωB97M-V": 2.7, "PBE0-D3(BJ)": 2.53, "r²SCAN-D4": 2.52, "B2GP-PLYP-D3(BJ)": 2.58, "CCSD(T)": 2.51}, {"member": "e⁻ + CuBr → Cu⁻ + Br (X = Br)", "note": "The spin–orbit shift, which is only rough for a transition metal's ions, is 0.15 eV for this value.", "ωB97M-V": 2.17, "PBE0-D3(BJ)": 2.11, "r²SCAN-D4": 2.09, "B2GP-PLYP-D3(BJ)": 2.15, "CCSD(T)": 2.04}, {"member": "e⁻ + CuI → Cu⁻ + I (X = I)", "note": "The spin–orbit shift, which is only rough for a transition metal's ions, is 0.28 eV for this value.", "ωB97M-V": 1.69, "PBE0-D3(BJ)": 1.66, "r²SCAN-D4": 1.6, "B2GP-PLYP-D3(BJ)": 1.69, "CCSD(T)": 1.55}, {"member": "e⁻ + Cu(NH2) → Cu⁻ + NH2 (X = NH2, amido)", "ωB97M-V": 1.48, "PBE0-D3(BJ)": 1.3, "r²SCAN-D4": 1.33, "B2GP-PLYP-D3(BJ)": 1.48, "CCSD(T)": 1.42}, {"member": "e⁻ + Cu(NHMe) → Cu⁻ + NHMe (X = NHMe, methylamido)", "ωB97M-V": 1.06, "PBE0-D3(BJ)": 0.89, "r²SCAN-D4": 0.93, "B2GP-PLYP-D3(BJ)": 1.11, "CCSD(T)": 1.09}, {"member": "e⁻ + Cu(NMe2) → Cu⁻ + NMe2 (X = NMe2, dimethylamido)", "ωB97M-V": 0.77, "PBE0-D3(BJ)": 0.61, "r²SCAN-D4": 0.65, "B2GP-PLYP-D3(BJ)": 0.86, "CCSD(T)": 0.86}, {"member": "e⁻ + Cu(NEtMe) → Cu⁻ + NEtMe (X = NEtMe, ethylmethylamido)", "ωB97M-V": 0.81, "PBE0-D3(BJ)": 0.65, "r²SCAN-D4": 0.7, "B2GP-PLYP-D3(BJ)": 0.89, "CCSD(T)": 0.93}, {"member": "e⁻ + Cu(NEt2) → Cu⁻ + NEt2 (X = NEt2, diethylamido)", "ωB97M-V": 0.88, "PBE0-D3(BJ)": 0.71, "r²SCAN-D4": 0.76, "B2GP-PLYP-D3(BJ)": 0.97, "CCSD(T)": 1.01}, {"member": "e⁻ + Cu(OH) → Cu⁻ + OH (X = OH, hydroxo)", "ωB97M-V": 2.06, "PBE0-D3(BJ)": 1.83, "r²SCAN-D4": 1.91, "B2GP-PLYP-D3(BJ)": 2.05, "CCSD(T)": 2.01}, {"member": "e⁻ + Cu(OMe) → Cu⁻ + OCH3 (X = OMe, methoxo)", "ωB97M-V": 1.37, "PBE0-D3(BJ)": 1.14, "r²SCAN-D4": 1.21, "B2GP-PLYP-D3(BJ)": 1.44, "CCSD(T)": 1.42}, {"member": "e⁻ + Cu(OEt) → Cu⁻ + OEt (X = OEt, ethoxo)", "note": "OEt keeps 1 imaginary mode, of up to 64i cm⁻¹, which pushing the atoms that way didn't remove.", "ωB97M-V": 1.39, "PBE0-D3(BJ)": 1.17, "r²SCAN-D4": 1.24, "B2GP-PLYP-D3(BJ)": 1.47, "CCSD(T)": 1.5}, {"member": "e⁻ + Cu(OiPr) → Cu⁻ + OiPr (X = OiPr, isopropoxo)", "ωB97M-V": 1.54, "PBE0-D3(BJ)": 1.32, "r²SCAN-D4": 1.4, "B2GP-PLYP-D3(BJ)": 1.62, "CCSD(T)": 1.66}, {"member": "e⁻ + Cu(OtBu) → Cu⁻ + OtBu (X = OtBu, tert-butoxo)", "ωB97M-V": 1.56, "PBE0-D3(BJ)": 1.33, "r²SCAN-D4": 1.41, "B2GP-PLYP-D3(BJ)": 1.65, "CCSD(T)": 1.71}, {"member": "e⁻ + Cu(O2CH) → Cu⁻ + O2CH (X = O2CH, formato)", "ωB97M-V": 2.6, "PBE0-D3(BJ)": 2.24, "r²SCAN-D4": 2.08, "B2GP-PLYP-D3(BJ)": 2.64, "CCSD(T)": 2.62}, {"member": "e⁻ + Cu(OAc) → Cu⁻ + OAc (X = OAc, acetato)", "ωB97M-V": 2.48, "PBE0-D3(BJ)": 2.08, "r²SCAN-D4": 1.9, "B2GP-PLYP-D3(BJ)": 2.35, "CCSD(T)": 2.46}, {"member": "e⁻ + Cu(acac) → Cu⁻ + acac (X = acac, acetylacetonato)", "ωB97M-V": 2.32, "PBE0-D3(BJ)": 2.14, "r²SCAN-D4": 2.23, "B2GP-PLYP-D3(BJ)": 2.46}, {"member": "e⁻ + Cu(hfac) → Cu⁻ + hfac (X = hfac, hexafluoroacetylacetonato)", "ωB97M-V": 2.68, "PBE0-D3(BJ)": 2.52, "r²SCAN-D4": 2.57, "B2GP-PLYP-D3(BJ)": 2.88}, {"member": "e⁻ + Cu(thd) → Cu⁻ + thd (X = thd, 2,2,6,6-tetramethyl-3,5-heptanedionato)", "ωB97M-V": 2.37, "PBE0-D3(BJ)": 2.19, "r²SCAN-D4": 2.26, "B2GP-PLYP-D3(BJ)": 2.52}, {"member": "e⁻ + Cu(dmap) → Cu⁻ + dmap (X = dmap, 1-dimethylamino-2-propoxo)", "ωB97M-V": 2.03, "PBE0-D3(BJ)": 1.69, "r²SCAN-D4": 1.65, "B2GP-PLYP-D3(BJ)": 2.2}], "agreement": {"margin": 0.05, "all methods": {"on_each_member's_sign": {"agree": 25, "disagree": 0}, "on_each_pair's_order": {"agree": 260, "disagree": 14, "too_close_to_tell": 26}}, "PBE0-D3(BJ) against ωB97M-V": {"on_each_member's_sign": {"agree": 25, "disagree": 0}, "on_each_pair's_order": {"agree": 281, "disagree": 2, "too_close_to_tell": 17}, "mean_difference": -0.199, "mean_absolute_difference_as_percent_of_the_mean_size": 11.5, "mean_absolute_difference_in_changes_between_members_as_percent_of_their_mean_size": 11.3}, "r²SCAN-D4 against ωB97M-V": {"on_each_member's_sign": {"agree": 25, "disagree": 0}, "on_each_pair's_order": {"agree": 280, "disagree": 5, "too_close_to_tell": 15}, "mean_difference": -0.183, "mean_absolute_difference_as_percent_of_the_mean_size": 10.6, "mean_absolute_difference_in_changes_between_members_as_percent_of_their_mean_size": 14.3}, "B2GP-PLYP-D3(BJ) against ωB97M-V": {"on_each_member's_sign": {"agree": 25, "disagree": 0}, "on_each_pair's_order": {"agree": 279, "disagree": 5, "too_close_to_tell": 16}, "mean_difference": 0.0376, "mean_absolute_difference_as_percent_of_the_mean_size": 4.5, "mean_absolute_difference_in_changes_between_members_as_percent_of_their_mean_size": 12.7}, "CCSD(T) against ωB97M-V": {"on_each_member's_sign": {"agree": 21, "disagree": 0}, "on_each_pair's_order": {"agree": 189, "disagree": 7, "too_close_to_tell": 14}, "mean_difference": -0.000952, "mean_absolute_difference_as_percent_of_the_mean_size": 5.6, "mean_absolute_difference_in_changes_between_members_as_percent_of_their_mean_size": 16.1}}}]}